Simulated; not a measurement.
{"formula": "Sr3InP3", "space_group": "Pnma", "property": "Seebeck coefficient against doping and temperature", "of": {"carriers": "electrons"}, "method": {"name": "Boltzmann equation at a constant relaxation time, on HSE06's bands with spin–orbit coupling, as our own script fitted them to its levels and r²SCAN's", "program": "The DFT code and BoltzTraP2 26.3.1", "known_error": "In our only tests with gaps over 1 eV in r²SCAN, on three oxides and TiCoSb, whose gaps reach 2.2 eV, it fell short of all 14 measured coefficients, typically by a third. Our checks add no k-points between the lines that a note describes, so a value can occasionally be off by several times what they show, above all where many bands cross near an edge, as in a supercell."}, "notes": ["Each mass is that of one parabolic band with as many electrons and the same conductivity or Seebeck coefficient.", "While one sign of carrier conducts, the coefficient depends on how the relaxation time changes with energy, and not on its length. The second set of values has scattering in proportion to the density of states, which in doped crystals missed measurements by more, nearly always falling short, and sometimes had the wrong sign.", "Doping only moves the Fermi level in the static crystal's bands, which is crude at 10²¹ per cm³. Phonon drag and polarons are left out, and whether the crystal can be so doped or so heated isn't calculated."], "caution": "Some of these results are doubtful; see the notes after them.", "structure": {"cell": {"a": 12.818, "b": 4.324, "c": 13.825}, "sites": [["Sr", "4c", 0.0737, 0.25, 0.1045], ["Sr", "4c", 0.2742, 0.25, 0.2935], ["Sr", "4c", 0.3562, 0.25, 0.003], ["In", "4c", 0.0526, 0.25, 0.7018], ["P", "4c", 0.0467, 0.25, 0.3564], ["P", "4c", 0.0952, 0.25, 0.885], ["P", "4c", 0.2416, 0.25, 0.6281]], "relaxed_in": "r²SCAN+rVV10", "starting_structure": "a measured one from the Crystallography Open Database"}, "values": {"net_doping_per_cm3": [1e+18, 1e+19, 1e+20, 1e+21], "seebeck_coefficient_microvolt_per_K": {"300 K": [-426, -235, -90, null], "600 K": [-526, -330, -152, null], "900 K": [-579, -382, -193, null]}, "seebeck_coefficient_with_scattering_by_density_of_states_microvolt_per_K": {"300 K": [-376, -186, -52, null], "600 K": [-467, -272, -105, null], "900 K": [-524, -328, -148, null]}, "seebeck_coefficient_by_axis_microvolt_per_K": {"a": {"300 K": [-428, -237, -90, null], "600 K": [-519, -322, -137, null], "900 K": [-557, -359, -163, null]}, "b": {"300 K": [-427, -236, -91, null], "600 K": [-529, -333, -156, null], "900 K": [-585, -388, -200, null]}, "c": {"300 K": [-412, -218, -65, null], "600 K": [-499, -303, -130, null], "900 K": [-556, -360, -177, null]}}, "conductivity_over_relaxation_time_1e18_per_ohm_m_s": {"300 K": [0.08, 0.8, 7.8, null], "600 K": [0.078, 0.78, 7.6, null], "900 K": [0.074, 0.74, 7.2, null]}, "conductivity_over_relaxation_time_by_axis_1e18_per_ohm_m_s": {"a": {"300 K": [0.041, 0.41, 4.1, null], "600 K": [0.04, 0.4, 3.8, null], "900 K": [0.036, 0.35, 3.3, null]}, "b": {"300 K": [0.19, 1.9, 18, null], "600 K": [0.18, 1.8, 18, null], "900 K": [0.18, 1.8, 18, null]}, "c": {"300 K": [0.013, 0.13, 0.99, null], "600 K": [0.011, 0.11, 0.9, null], "900 K": [0.0093, 0.092, 0.82, null]}}, "undoped_seebeck_coefficient_microvolt_per_K": {"900 K": -514}, "undoped_seebeck_coefficient_with_scattering_by_density_of_states_microvolt_per_K": {"900 K": -690}, "undoped_seebeck_coefficient_by_axis_microvolt_per_K": {"a": {"900 K": -509}, "b": {"900 K": -607}, "c": {"900 K": 296}}, "undoped_conductivity_over_relaxation_time_1e18_per_ohm_m_s": {"900 K": 0.0011}, "undoped_conductivity_over_relaxation_time_by_axis_1e18_per_ohm_m_s": {"a": {"900 K": 0.0005}, "b": {"900 K": 0.0024}, "c": {"900 K": 0.00027}}, "undoped_carriers_of_each_sign_per_cm3": {"900 K": 1.1e+16}, "fermi_level_above_the_conduction_band_bottom_eV": {"300 K": [-0.06, 0.01, 0.12, null], "600 K": [-0.18, -0.06, 0.1, null], "900 K": [-0.32, -0.14, 0.07, null]}, "conductivity_mass_in_electron_masses": {"300 K": [0.35, 0.35, 0.36, null], "600 K": [0.36, 0.36, 0.37, null], "900 K": [0.38, 0.38, 0.39, null]}, "seebeck_mass_in_electron_masses": {"300 K": [0.59, 0.6, 0.68, null], "600 K": [0.64, 0.65, 0.67, null], "900 K": [0.65, 0.65, 0.65, null]}, "highest_power_factor_over_relaxation_time_1e10_W_per_m_K2_s": {"300 K": 6.3, "600 K": 18, "900 K": 28}, "doping_at_that_power_factor_per_cm3": {"300 K": 1e+20, "600 K": 1e+20, "900 K": 2e+20}, "seebeck_coefficient_at_that_power_factor_microvolt_per_K": {"300 K": -90, "600 K": -136, "900 K": -153}, "with_a_coefficient_of_at_least_100_microvolt_per_K": {"highest_power_factor_over_relaxation_time_1e10_W_per_m_K2_s": {"300 K": 6.2}, "doping_at_that_power_factor_per_cm3": {"300 K": 8e+19}, "seebeck_coefficient_at_that_power_factor_microvolt_per_K": {"300 K": -100}}, "gap_of_these_bands_eV": 1.42}, "ground_state": {"method": "r²SCAN+rVV10", "program": "dft", "energy_above_hull_meV_per_atom": 0, "magnetic_order": "none"}, "notes_on_the_results": {"notes": ["The bands are r²SCAN's, corrected by a fit to HSE06's own levels at 34 k-points. Near the edges the fit misses a point that is left out of it by about 4 meV, on average.", "The bands have a gap of 1.42 eV, against a gap of 1.09 eV in r²SCAN with spin–orbit coupling.", "The sums count the calculated bands' states within 1.2 eV of the band edges, with BoltzTraP2's limit on the Fermi function's argument (fd._FD_XMAX) set to 60. For the second set, our script finds the mean squared velocity at each energy in bins of 0.005 meV, on up to eight randomly shifted k-meshes.", "BoltzTraP2 interpolated the bands from 450 k-points that symmetry leaves distinct, and misses further points near the edges by about 1 meV. The crystal's lattice planes lie up to 13.8 Å apart, so each k-point near a band edge was put on a line of 16 across the zone, at right angles to those planes. As a check, the sums were repeated with lines of half as many, and with a Fourier series that is smoother from one line to the next, each time with other random shifts. That changes the given tables of Seebeck coefficients and conductivities by 4% or less, with a coefficient's size taken as at least 86 μV/K and at most 500.", "The undoped values hang on the gap, and the coefficient above all on the assumption that electrons and holes have the same relaxation time. At 900 K they hold only for a perfect crystal, since a real one's defects can outnumber so few carriers. At 300 and 600 K so few carriers cross the gap that they aren't given.", "A null Seebeck coefficient at one doping is where the Fermi level would lie over 0.5 eV beyond the gap, which wasn't calculated.", "The values without an axis are for grains of all orientations side by side. It can conduct under 5% as well along c as it does at best, so the coefficient there is of little use, and a few carriers of the other sign can set it.", "The highest power factor is sought among the dopings of 10¹⁷ to 10²¹ per cm³ that give the coefficient the carriers' own sign, and leave the Fermi level within 0.5 eV of the gap. At 300 K its coefficient is under 100 μV/K in size, so the carriers' own conduction of heat would leave a poor thermoelectric.", "The remaining notes are on the crystal's structure and ground state.", "Learned potentials relaxed some other structures of this formula and put them higher, and DFT didn't calculate them, so one may still be lower.", "At its size, the gap in r²SCAN+rVV10 is typically 20 to 40% too narrow, by our tests, and can be under half the real one."]}, "run_times": {"this_property": ["r²SCAN single point (28 atoms, 12 k-points): 21 s on 4 vCPUs (AMD EPYC).", "r²SCAN single point (28 atoms, 48 k-points): 14 s on 16 vCPUs (AMD EPYC).", "r²SCAN single point with band energies (28 atoms, 12 k-points, bands at 45 k-points): 20 s on 16 vCPUs (AMD EPYC).", "r²SCAN single point with band energies (28 atoms, 12 k-points, bands at 4 k-points): 26 s on 4 vCPUs (AMD EPYC).", "r²SCAN+SOC single point with band energies, 9 runs (28 atoms, 12 k-points): from 21 s (bands at 10 k-points) to 96 s (bands at 24 k-points) on 16 vCPUs, summing to 9.1 min.", "Gaussian-process model of a hybrid's correction to the bands, 3 runs: 1 to 3 s each on 4 vCPUs (Intel Xeon), summing to 6 s.", "HSE06+SOC single point with band energies, 5 runs (28 atoms, 6 k-points, bands at 6 k-points, light settings): 1.7 to 2.0 min each on 32 vCPUs (AMD EPYC), summing to 9.5 min.", "r²SCAN+SOC single point with band energies, 4 runs (28 atoms, 12 k-points): from 1.8 min (bands at 62 k-points) to 6.0 min (bands at 61 k-points) on 16 vCPUs (Intel Xeon), summing to 17 min.", "BoltzTraP2, band interpolation and Boltzmann transport, 3 runs (28 atoms, 25 bands): from 12 s (450 irreducible k-points) to 13 s (314 irreducible k-points) on 4 vCPUs (AMD EPYC), summing to 37 s.", "Together these used 12 vCPU-hours."]}}